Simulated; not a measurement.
{"formula": "KH2C10O8S4", "space_group": "P-1", "property": "plasma frequency and Fermi velocity", "method": {"name": "r²SCAN", "program": "The DFT code and BoltzTraP2 26.3.1", "known_error": "In our tests on 28 metals, its plasma frequencies missed the measured ones by 13% in the median and were mostly too high, most of all in the magnets Fe and FeSn, at 1.7 and 2.6 times the measured."}, "notes": ["BoltzTraP2 interpolated the bands from 859 irreducible k-points. The sums over the Fermi surface are at 300 K, without spin–orbit coupling. The plasma frequency is Drude's, unscreened. All electrons are taken to have one mean free path λ, which isn't calculated. Correlations that make electrons heavier are left out."], "caution": "Some of these results are doubtful; see the notes after them.", "structure": {"cell": {"a": 5.267, "b": 5.859, "c": 11.259, "alpha": 88.12, "beta": 85.55, "gamma": 85.18}, "sites": [["K", "1a", 0, 0, 0], ["H", "2i", 0.2473, 0.4639, 0.8662], ["C", "2i", 0.0921, 0.5089, 0.4526], ["C", "2i", 0.3287, 0.2187, 0.7301], ["C", "2i", 0.3858, 0.4388, 0.2646], ["C", "2i", 0.4595, 0.6326, 0.3109], ["C", "2i", 0.5167, 0.6861, 0.846], ["O", "2i", 0.1851, 0.2794, 0.8225], ["O", "2i", 0.311, 0.6234, 0.9036], ["O", "2i", 0.3085, 0.0514, 0.6693], ["O", "2i", 0.3632, 0.1574, 0.1246], ["S", "2i", 0.1351, 0.3118, 0.3409], ["S", "2i", 0.2911, 0.7296, 0.4396]], "relaxed_in": "r²SCAN", "starting_structure": "a measured one from the Crystallography Open Database"}, "values": {"plasma_frequency_eV": 1.01, "rms_fermi_velocity_1e5_m_per_s": 2.35, "resistivity_times_mean_free_path_1e-16_ohm_m2": 114, "lowest_plasma_frequency_eV": 0.02, "highest_plasma_frequency_eV": 1.74, "resistivity_times_mean_free_path_along_best_axis_1e-16_ohm_m2": 38.1, "resistivity_times_mean_free_path_along_worst_axis_1e-16_ohm_m2": null}, "ground_state": {"method": "r²SCAN", "program": "dft", "energy_above_hull_meV_per_atom": 212, "magnetic_order": "none"}, "notes_on_the_results": {"notes": ["The plasma frequency is 1.74 eV along b, 0.12 at 4° from the normal to the bc plane and 0.02 normal to the ab plane, with a root mean square of 1.01. On their own k-mesh, these sums have 0.097 states per eV and atom at the Fermi level.", "The resistivity times λ is 38.1 × 10⁻¹⁶ Ω m² along b, 7500 at 4° from the normal to the bc plane and over 100000 normal to the ab plane, with a harmonic mean of 114. A product of over 999 isn't given as a value, since it is only rough, and the k-mesh's noise can make it far too low.", "A plasma frequency under 0.2 eV may be mostly the k-mesh's noise.", "Its free electrons move almost only along one direction. Such a metal often opens a gap by a Peierls distortion, which needs a larger cell or less symmetry than the relaxation allows.", "The remaining notes are on the crystal's structure and ground state.", "The ground state's Fermi level lies about 0.3 eV above a gap of about 1.5 eV, with 1 electron between them for every 25 atoms, and about 0.3 eV below a gap of about 1.1 eV, with 1 hole between them for every 25 atoms."]}, "run_times": {"this_property": ["r²SCAN single point with band energies, 5 runs (25 atoms, 144 k-points): from 23 s (bands at 326 k-points) to 42 s (bands at 859 k-points) on 16 vCPUs (AMD EPYC), summing to 2.4 min.", "BoltzTraP2, band interpolation and Boltzmann transport, 3 runs (25 atoms, 1 band): from 2 s (114 irreducible k-points) to 4 s (859 irreducible k-points) on 4 vCPUs (Intel Xeon), summing to 8 s.", "Together these used 39 vCPU-minutes."]}}